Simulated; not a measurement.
{"material": "amorphous SiO₂/largely crystalline HfO₂ with an oxide layer of 50% Al and 50% Sn", "family": "dipole layers between amorphous silica and largely crystalline hafnia", "design": {"dopant": "Al", "codopant": "Sn", "share": 50}, "added_cations_1e14_per_cm2": {"Al": 3.63, "Sn": 3.63}, "method": "Learned potentials made this structure. NEP89 quenched the two films, and PET-MAD relaxed them, and then, with every mass set to 25 u, melted the middle of the stack at 5000 K, held it at 3200 K for 4.5 ps, cooled it to 1400 K in 9 ps and then to 100 K, and relaxed it. r²SCAN at 500 eV (PAW, Γ point, dipole correction) then relaxed it for up to 12 steps, towards 0.12 eV/Å. Atoms tagged 0 stayed where the potentials put them, and those tagged 2 moved as one body. The undoped stacks' and crystalline oxides' values were calculated beforehand in the DFT code, with the same PAW files. A threshold shift is the vacuum step of a blank, which is the same stack with a layer of HfO₂, less this stack's.", "check_against_measurements": "This method missed its check: for six elements, differences between mean shifts were 0.32 V off, where 0.25 was allowed and predicting no change gives 0.44. That supports a large change's direction, and not its size. The other quantities are unchecked. Measured with Al alone, in other stacks: +40 mV for each 10¹⁴/cm² (Suarez-Segovia et al., IEEE Electron Device Letters), and +0.12 V for 0.56 nm of its oxide (Zheng et al., IEEE Transactions on Electron Devices, 2022). No measured shift was compared for Sn.", "limits": "There is no silicon channel, gate metal or fixed charge, and the layer was put at the interface by hand. The potentials have no explicit long-range electrostatics. PET-MAD's energies favour large dipoles more than r²SCAN's do, so it probably exaggerates differences between layers. The slab's free faces can set its gap. The melt's height is fixed by an assumed volume for each oxide, which the added thickness mostly repeats.", "note": "This is one small glass. Its step scatters from glass to glass by 0.6 to 1.2 V, depending on the layer, so only the mean of many is a prediction. A state's shares are as the DFT code divides it among the atoms, and another division would give other shares.", "zero_of_the_shifts": "The blank only adds HfO₂ to HfO₂, which should shift nothing, yet its vacuum step lies 0.26 ± 0.05 V from that of the stack with no layer, for an unknown cause. So the zero of these shifts is unsure by about that much, and those from the blank were mostly more negative than the measured ones.", "threshold_shift_of_all_cells_V": {"mean": 0.034, "standard_error": 0.079, "cells": 118, "mean_from_the_stack_with_no_layer": 0.298}, "r2SCAN": {"vacuum_step_hafnia_less_silica_eV": -3.006, "slab_gap_eV": 1.725, "highest_filled_state_shares": {"O": 0.96, "Si": 0.04, "Hf": 0.0, "Sn": 0.0, "Al": 0.0}, "lowest_empty_state_shares": {"O": 0.56, "Si": 0.0, "Hf": 0.1, "Sn": 0.34, "Al": 0.0}, "threshold_shift_V": 1.366, "largest_force_left_eV_per_angstrom": 0.237, "dopants": {"Al": {"effective_coordination_number": 4.08, "oxygen_bond_angstrom": 1.793, "share_of_its_oxygens_on_Si": 0.36, "share_of_its_oxygens_on_Hf": 0.5}, "Sn": {"effective_coordination_number": 4.73, "oxygen_bond_angstrom": 2.037, "share_of_its_oxygens_on_Si": 0.12, "share_of_its_oxygens_on_Hf": 0.69}}, "Si_O_Si_bridges": 43, "oxygens_on_one_Si": 10, "O_O_bonds": 0}, "HSE06_on_that_structure": {"vacuum_step_hafnia_less_silica_eV": -3.188, "slab_gap_eV": 2.77}, "structure_from_the_learned_potentials": {"cell_angstrom": [10.5, 10.5, 29.0], "elements": "O O Si O Si O Si O O O O Si O Si O O Si O O O O O O Si O O O O Si O O O Si Si Si O O Si O O Si O Si O O Si Si O O Si O Si Si O Si Si O O O O O O O O O O O Si O O Si Si O O Hf Hf O O O Hf Hf O O O O Hf Hf O Hf O Hf Hf O O O O O O O Hf Hf O O O O O O O O O Hf Hf O O O Hf Hf O O Hf O Hf O O O O Hf O Hf Hf O Hf Hf O O O O O Hf O Hf O O O Sn O Sn O O O Sn O O O Al O O O Al O O Al O Al Sn O", "tags": "0000110011101101010100000011000010000101101100111010111101000110010010101112212211121221222121112122111121111221121212222122211122211222121212211111111111111111111111", "positions_angstrom": [[2.664, 7.051, 7.492], [5.564, 3.476, 7.963], [6.219, 0.589, 6.993], [2.446, 10.055, 8.903], [4.056, 6.518, 13.232], [7.616, 10.165, 10.45], [6.163, 3.412, 6.463], [1.375, 8.033, 5.459], [8.82, 8.361, 11.698], [6.672, 6.291, 9.942], [0.502, 8.13, 13.95], [8.824, 4.387, 7.281], [4.984, 6.031, 12.001], [5.139, 2.439, 11.4], [7.292, 1.156, 8.105], [0.09, 6.446, 12.005], [5.41, 6.345, 5.969], [4.122, 7.131, 9.813], [6.736, 7.254, 5.66], [0.087, 0.156, 9.978], [0.376, 8.959, 7.71], [8.032, 5.595, 7.961], [9.531, 3.603, 8.521], [0.558, 3.048, 8.543], [3.46, 4.846, 8.542], [6.916, 9.828, 6.259], [5.878, 2.878, 12.754], [6.086, 1.681, 10.343], [0.179, 8.973, 6.112], [4.008, 6.889, 5.275], [3.392, 2.081, 8.563], [5.607, 4.732, 5.645], [0.964, 6.724, 13.341], [7.649, 8.38, 6.451], [3.836, 6.4, 8.419], [9.908, 4.815, 6.14], [5.872, 1.86, 5.996], [10.181, 1.537, 10.738], [5.21, 6.528, 7.568], [0.766, 8.295, 10.248], [1.134, 3.837, 14.546], [7.77, 8.082, 8.061], [5.446, 6.952, 10.755], [9.286, 6.746, 9.771], [9.162, 8.438, 5.813], [3.307, 0.58, 7.941], [7.893, 6.758, 8.999], [10.055, 1.414, 12.333], [0.867, 5.412, 14.317], [0.934, 4.253, 6.035], [2.459, 4.077, 19.702], [4.21, 3.451, 8.827], [7.436, 1.099, 9.747], [7.03, 9.553, 13.189], [0.915, 9.516, 9.183], [7.384, 9.14, 11.686], [0.987, 2.714, 5.413], [4.525, 3.594, 10.418], [1.383, 4.032, 7.564], [1.86, 5.415, 5.401], [4.829, 0.07, 7.689], [0.749, 2.677, 10.123], [8.708, 1.956, 10.204], [2.594, 0.757, 6.486], [7.766, 3.491, 6.481], [7.727, 1.583, 14.669], [0.278, 0.039, 5.606], [2.464, 6.873, 5.872], [6.039, 8.36, 11.195], [0.528, 1.597, 7.795], [10.008, 7.53, 10.972], [1.073, 1.298, 6.265], [4.724, 9.768, 15.171], [4.571, 8.037, 13.579], [2.374, 6.967, 17.321], [2.507, 8.806, 23.304], [1.037, 8.809, 21.911], [10.446, 7.038, 20.058], [9.008, 8.817, 21.703], [2.509, 1.804, 23.304], [10.024, 8.902, 19.078], [10.152, 0.116, 20.093], [2.722, 6.929, 19.372], [1.362, 0.057, 23.725], [10.246, 3.696, 20.069], [2.508, 5.302, 23.302], [10.425, 3.555, 22.188], [2.078, 3.194, 13.384], [7.762, 5.308, 23.288], [3.806, 7.055, 23.674], [5.171, 7.056, 22.198], [3.79, 9.018, 19.604], [3.805, 0.055, 23.679], [6.502, 7.13, 15.178], [7.785, 0.559, 18.773], [8.227, 7.995, 18.662], [9.008, 1.806, 21.706], [1.759, 3.433, 16.0], [1.04, 5.305, 21.905], [5.169, 0.056, 22.201], [0.664, 1.867, 16.54], [9.707, 7.528, 16.059], [3.956, 1.768, 18.295], [6.946, 6.016, 17.495], [3.754, 8.81, 21.718], [0.968, 1.935, 18.552], [5.257, 6.957, 20.042], [4.103, 9.245, 17.72], [3.934, 1.42, 11.774], [6.284, 8.808, 21.905], [5.172, 3.555, 22.198], [2.585, 1.854, 19.683], [6.087, 1.219, 17.088], [6.286, 1.804, 21.912], [1.109, 8.475, 17.83], [10.427, 7.057, 22.187], [0.83, 5.28, 19.524], [9.059, 7.06, 23.656], [6.615, 0.054, 23.723], [7.761, 8.808, 23.29], [9.012, 5.308, 21.703], [5.541, 5.48, 15.972], [1.361, 3.556, 23.725], [9.057, 0.059, 23.666], [3.758, 1.803, 21.718], [5.084, 3.554, 20.034], [0.45, 9.053, 15.78], [2.36, 10.234, 13.656], [7.763, 1.805, 23.294], [10.423, 0.059, 22.191], [3.806, 3.552, 23.674], [6.085, 1.682, 19.113], [9.268, 1.93, 19.359], [6.286, 5.308, 21.904], [6.616, 3.56, 23.719], [1.364, 7.054, 23.719], [4.482, 1.843, 14.939], [9.056, 3.558, 23.659], [4.122, 5.26, 19.521], [3.758, 5.302, 21.718], [8.064, 0.618, 16.644], [1.04, 1.808, 21.909], [6.617, 7.058, 23.718], [0.995, 5.629, 17.628], [7.885, 7.62, 16.654], [4.173, 5.594, 14.529], [3.09, 1.522, 13.512], [4.099, 5.636, 17.488], [7.564, 2.96, 19.468], [2.517, 6.788, 12.837], [4.169, 0.527, 16.636], [6.333, 3.85, 15.499], [5.194, 0.017, 20.086], [2.123, 0.475, 16.284], [9.399, 1.559, 13.95], [2.436, 10.387, 19.877], [7.279, 9.385, 15.919], [2.41, 8.077, 15.617], [6.164, 2.488, 14.443], [10.261, 2.941, 14.672], [9.268, 2.183, 17.295], [6.127, 8.831, 14.525], [10.062, 0.423, 15.183], [3.321, 9.0, 14.4], [7.456, 6.197, 19.53], [9.646, 9.906, 17.348]]}, "structure_after_r2SCAN": {"cell_angstrom": [10.5, 10.5, 29.0], "elements": "O O Si O Si O Si O O O O Si O Si O O Si O O O O O O Si O O O O Si O O O Si Si Si O O Si O O Si O Si O O Si Si O O Si O Si Si O Si Si O O O O O O O O O O O Si O O Si Si O O Hf Hf O O O Hf Hf O O O O Hf Hf O Hf O Hf Hf O O O O O O O Hf Hf O O O O O O O O O Hf Hf O O O Hf Hf O O Hf O Hf O O O O Hf O Hf Hf O Hf Hf O O O O O Hf O Hf O O O Sn O Sn O O O Sn O O O Al O O O Al O O Al O Al Sn O", "tags": "0000110011101101010100000011000010000101101100111010111101000110010010101112212211121221222121112122111121111221121212222122211122211222121212211111111111111111111111", "positions_angstrom": [[2.664, 7.051, 7.492], [5.564, 3.476, 7.963], [6.219, 0.589, 6.993], [2.446, 10.055, 8.903], [4.15, 6.818, 13.257], [7.698, 10.187, 10.393], [6.163, 3.412, 6.463], [1.375, 8.033, 5.459], [8.83, 8.358, 11.684], [6.709, 6.369, 9.977], [0.566, 8.365, 13.905], [8.824, 4.387, 7.281], [5.042, 6.238, 12.058], [5.353, 2.6, 11.376], [7.292, 1.156, 8.105], [0.172, 6.559, 12.002], [5.41, 6.345, 5.969], [4.144, 7.163, 9.807], [6.736, 7.254, 5.66], [0.12, 0.171, 9.999], [0.376, 8.959, 7.71], [8.032, 5.595, 7.961], [9.531, 3.603, 8.521], [0.558, 3.048, 8.543], [3.46, 4.846, 8.542], [6.916, 9.828, 6.259], [6.182, 3.155, 12.645], [6.204, 1.756, 10.336], [0.179, 8.973, 6.112], [4.008, 6.889, 5.275], [3.392, 2.081, 8.563], [5.607, 4.732, 5.645], [1.049, 6.959, 13.282], [7.649, 8.38, 6.451], [3.836, 6.4, 8.419], [9.908, 4.815, 6.14], [5.872, 1.86, 5.996], [10.261, 1.564, 10.739], [5.21, 6.528, 7.568], [0.787, 8.322, 10.232], [1.395, 4.188, 14.504], [7.77, 8.082, 8.061], [5.48, 7.069, 10.733], [9.318, 6.73, 9.761], [9.162, 8.438, 5.813], [3.307, 0.58, 7.941], [7.92, 6.765, 8.986], [10.207, 1.492, 12.353], [0.929, 5.699, 14.307], [0.934, 4.253, 6.035], [2.954, 4.718, 19.68], [4.21, 3.451, 8.827], [7.52, 1.133, 9.715], [7.179, 9.733, 13.159], [0.922, 9.536, 9.158], [7.445, 9.218, 11.652], [0.987, 2.714, 5.413], [4.586, 3.655, 10.411], [1.383, 4.032, 7.564], [1.86, 5.415, 5.401], [4.829, 0.07, 7.689], [0.806, 2.703, 10.121], [8.779, 1.974, 10.243], [2.594, 0.757, 6.486], [7.766, 3.491, 6.481], [8.005, 1.882, 14.694], [0.278, 0.039, 5.606], [2.464, 6.873, 5.872], [6.059, 8.482, 11.211], [0.528, 1.597, 7.795], [10.026, 7.566, 10.922], [1.073, 1.298, 6.265], [4.912, 10.168, 15.122], [4.68, 8.332, 13.637], [2.905, 7.878, 17.366], [3.088, 9.452, 23.205], [1.618, 9.455, 21.812], [11.081, 7.668, 20.038], [9.589, 9.463, 21.604], [3.09, 2.45, 23.204], [10.281, 9.358, 19.171], [10.576, 0.705, 19.953], [3.375, 7.743, 19.463], [1.942, 0.704, 23.626], [10.749, 4.32, 19.984], [3.089, 5.948, 23.202], [11.006, 4.202, 22.089], [2.409, 3.622, 13.373], [8.343, 5.954, 23.189], [4.387, 7.701, 23.575], [5.752, 7.703, 22.099], [4.102, 9.83, 19.609], [4.386, 0.702, 23.58], [6.689, 7.493, 15.27], [8.112, 1.466, 18.979], [8.689, 7.819, 18.903], [9.589, 2.453, 21.607], [1.993, 3.914, 15.996], [1.621, 5.951, 21.806], [5.75, 0.702, 22.102], [1.037, 2.268, 16.475], [9.77, 7.722, 16.088], [4.353, 2.374, 18.278], [7.174, 6.246, 17.527], [4.335, 9.456, 21.619], [1.361, 2.558, 18.494], [6.076, 7.248, 19.936], [4.272, 9.692, 17.662], [4.239, 1.547, 11.913], [6.864, 9.454, 21.806], [5.753, 4.202, 22.099], [2.962, 2.589, 19.629], [6.415, 1.656, 17.154], [6.867, 2.451, 21.812], [1.287, 9.115, 17.798], [11.008, 7.703, 22.088], [1.326, 5.904, 19.444], [9.64, 7.706, 23.557], [7.196, 0.701, 23.624], [8.342, 9.454, 23.191], [9.592, 5.955, 21.604], [5.766, 5.829, 15.89], [1.942, 4.203, 23.626], [9.638, 0.706, 23.567], [4.338, 2.45, 21.618], [5.64, 4.282, 19.91], [0.467, 9.2, 15.702], [2.472, 10.684, 13.693], [8.344, 2.452, 23.195], [11.004, 0.706, 22.092], [4.387, 4.198, 23.575], [6.403, 2.423, 19.095], [9.807, 2.555, 19.311], [6.867, 5.954, 21.805], [7.197, 4.206, 23.62], [1.945, 7.7, 23.62], [4.825, 2.274, 14.9], [9.637, 4.204, 23.56], [4.559, 5.988, 19.405], [4.338, 5.949, 21.619], [8.3, 1.0, 16.66], [1.62, 2.454, 21.81], [7.198, 7.705, 23.619], [1.622, 6.388, 17.641], [8.03, 8.008, 16.852], [4.313, 5.913, 14.573], [3.339, 1.913, 13.549], [4.424, 6.33, 17.431], [8.1, 4.047, 19.334], [2.613, 7.073, 12.856], [4.546, 1.036, 16.558], [6.644, 4.227, 15.402], [5.624, 0.697, 19.985], [2.579, 1.075, 16.285], [9.67, 1.742, 13.963], [2.779, 11.134, 19.937], [7.355, 9.738, 16.029], [2.528, 8.577, 15.544], [6.489, 2.874, 14.33], [10.65, 3.09, 14.615], [9.643, 2.465, 17.271], [6.286, 9.14, 14.539], [10.245, 0.643, 15.335], [3.484, 9.445, 14.328], [7.774, 6.06, 19.461], [9.378, 9.968, 17.516]]}, "run_times": ["melt and quench of 2 cells with the learned potential PET-MAD, 64 runs (166 atoms): 2,218 to 4,771 s each on 4 vCPUs (AMD EPYC, Intel Xeon).", "r²SCAN relaxation, 128 runs (166 atoms): 93 to 1,556 s each on 16 vCPUs (AMD EPYC, Intel Xeon).", "HSE06 single point, 4 runs (166 atoms): 420 to 564 s each on 16 vCPUs (AMD EPYC)."]}